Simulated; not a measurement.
{"formula": "Rb2GeTe2Se", "space_group": "C2/m", "property": "orbital make-up of the electronic states", "method": {"name": "r²SCAN+rVV10, with Löwdin's projections of the states", "program": "our DFT code", "known_error": "In our tests on 61 crystals, our DFT code and VASP agreed within 0.05 eV on a centre and 1 point on a share nine times in ten, but another choice of orbitals often changes a share by 10 to 60% of itself, and typically moves a centre by 0.1 eV, or by 0.3 for an early metal's d and 0.7 for a metal's p."}, "notes": ["Our DFT code projects the states on free atoms' orbitals, made orthogonal by Löwdin's method, and our own script averages over energy, so counts and shares are approximate.", "A shell's centre is the mean energy of the middle 80% of its filled states, over all its element's atoms, and its marks are the means around their 10% and 90% points. Its count includes its share of the bonds, so a formally empty shell has one too.", "Energies are from the valence-band top, and states are counted down to −17 eV. A shell may have gaps between its marks, so its centre is a mean and needn't be a level. Weight in a distant band can pull a mark far out, and the centre too.", "The shares of the highest filled and the lowest empty state are means over any states that are degenerate with them. Those within 0.3 eV can differ, since a flatter band nearby can outweigh that state.", "The rest of the states lies in shells that aren't named, such as most elements' outer s, or in no orbital, as between the atoms. Most metals' empty p shells aren't projected on, so their neighbours' counts and shares take in part of that weight.", "These states are calculated without spin–orbit coupling, which would split Rb 4p, Se 4p and Te 5p.", "The remaining notes are on the crystal's structure and ground state.", "The gap in r²SCAN+rVV10 is typically 20 to 30% too narrow, by our tests."], "structure": {"cell": {"a": 14.641, "b": 7.351, "c": 10.602, "beta": 125.94}, "sites": [["Rb", "4i", 0.0882, 0, 0.3553], ["Rb", "4i", 0.287, 0, 0.1657], ["Ge", "4i", 0.3868, 0, 0.8178], ["Te", "4i", 0.1938, 0, 0.7615], ["Te", "4i", 0.4009, 0, 0.5917], ["Se", "4g", 0, 0.2542, 0]], "relaxed_in": "r²SCAN+rVV10", "starting_structure": "a calculated one from the Open Quantum Materials Database"}, "values": {"filled_shells": {"Rb 4p": {"electrons_per_atom": 6.0, "centre_eV": -10.76, "lower_mark_eV": -11.0, "upper_mark_eV": -10.5}, "Ge 4s": {"electrons_per_atom": 1.3, "centre_eV": -9.07, "lower_mark_eV": -13.6, "upper_mark_eV": -6.5}, "Ge 4p": {"electrons_per_atom": 2.4, "centre_eV": null, "lower_mark_eV": null, "upper_mark_eV": -2.2}, "Te 5s": {"electrons_per_atom": 1.8, "centre_eV": -9.78, "lower_mark_eV": -11.2, "upper_mark_eV": -6.3}, "Te 5p": {"electrons_per_atom": 4.7, "centre_eV": -1.01, "lower_mark_eV": -3.5, "upper_mark_eV": -0.2}, "Se 4p": {"electrons_per_atom": 4.6, "centre_eV": -2.32, "lower_mark_eV": -5.4, "upper_mark_eV": -0.6}}, "shares_within_0.3_eV_of_the_valence_band_top_percent": {"Te 5p": 86, "Se 4p": 11, "the rest": 2}, "shares_within_0.3_eV_of_the_conduction_band_bottom_percent": {"Ge 4s": 27, "Te 5p": 26, "Se 4p": 25, "Ge 4p": 7, "the rest": 14}, "shares_of_the_highest_filled_state_percent": {"Te 5p": 89, "Se 4p": 10, "the rest": 2}, "shares_of_the_lowest_empty_state_percent": {"Ge 4s": 27, "Se 4p": 26, "Te 5p": 20, "Ge 4p": 8, "the rest": 19}}, "ground_state": {"method": "r²SCAN+rVV10", "program": "our DFT code", "energy_above_hull_meV_per_atom": 15, "magnetic_order": "none"}, "notes_on_the_results": {"notes": ["Part of Ge 4p lies far down, among the s bands, which pull its lower mark down to −11.6 eV, and can pull its centre too, which comes out at −4.66 eV, so neither is given as a value.", "The highest energy at which Rb 4p holds most of the states is −10.40 eV, with no empty range between that and the next filled states.", "The remaining notes are on the crystal's structure and ground state.", "The crystal's relaxation began in space group P-1 with 12 atoms in the primitive cell, and ended within 0.03 Å of the higher symmetry of space group C2/m."]}, "run_times": {"this_property": ["Our DFT code, r²SCAN+rVV10 single point with density of states (12 atoms, 48 k-points, 504-point k-mesh for the density of states): 94 s on 16 vCPUs (Intel Xeon)."]}}